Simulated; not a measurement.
{"formula": "CdB2O2(OH)4", "space_group": "C2/c", "property": "orbital make-up of the electronic states", "method": {"name": "r²SCAN, with Löwdin's projections of the states", "program": "our DFT code", "known_error": "In our tests on 61 crystals, our DFT code and VASP agreed within 0.05 eV on a centre and 1 point on a share nine times in ten, but another choice of orbitals often changes a share by 10 to 60% of itself, and typically moves a centre by 0.1 eV, or by 0.3 for an early metal's d and 0.7 for a metal's p."}, "notes": ["Our DFT code projects the states on free atoms' orbitals, made orthogonal by Löwdin's method, and our own script averages over energy, so counts and shares are approximate.", "A shell's centre is the mean energy of the middle 80% of its filled states, over all its element's atoms, and its marks are the means around their 10% and 90% points. Its count includes its share of the bonds, so a formally empty shell has one too.", "What a shell has below the lowest energy that is counted, as in the 2s bands of N, O and F, is left out, so its count can be short.", "In our tests against measurement (in arXiv:1505.05245 and arXiv:2007.11150), r²SCAN put the d states of Zn and Cd 1.6 to 3.2 eV too high.", "Energies are from the valence-band top, and states are counted down to −12 eV, or −17 for Cd 4d. A shell may have gaps between its marks, so its centre is a mean and needn't be a level. Weight in a distant band can pull a mark far out, and the centre too.", "The shares of the highest filled and the lowest empty state are means over any states that are degenerate with them. Those within 0.3 eV can differ, since a flatter band nearby can outweigh that state.", "The remaining notes are on the crystal's structure and ground state.", "The gap in r²SCAN is typically 20 to 30% too narrow, by our tests."], "caution": "Some of these results are doubtful; see the notes after them.", "structure": {"cell": {"a": 9.801, "b": 9.304, "c": 4.465, "beta": 94.45}, "sites": [["Cd", "4e", 0, 0.2083, 0.25], ["H", "8f", 0.1108, 0.4764, 0.3496], ["H", "8f", 0.2024, 0.2857, 0.7201], ["B", "8f", 0.2075, 0.0699, 0.8054], ["O", "8f", 0.1386, 0.4182, 0.1815], ["O", "8f", 0.1432, 0.2031, 0.6866], ["O", "8f", 0.1653, 0.0513, 0.112]], "relaxed_in": "r²SCAN", "starting_structure": "a guess, made by putting other elements into another crystal's structure, and relaxing or resizing it with learned potentials"}, "values": {"filled_shells": {"Cd 4d": {"electrons_per_atom": 10.0, "centre_eV": -5.79, "lower_mark_eV": -6.6, "upper_mark_eV": -4.1}, "H 1s": {"electrons_per_atom": 0.4, "centre_eV": -6.24, "lower_mark_eV": -7.9, "upper_mark_eV": -3.2}, "B 2p": {"electrons_per_atom": 1.1, "centre_eV": -5.52, "lower_mark_eV": -7.5, "upper_mark_eV": -2.6}, "O 2p": {"electrons_per_atom": 5.0, "centre_eV": -3.19, "lower_mark_eV": -7.2, "upper_mark_eV": -0.6}}, "shares_within_0.3_eV_of_the_valence_band_top_percent": {"O 2p": 94, "Cd 4d": 3, "the rest": 2}, "shares_within_0.3_eV_of_the_conduction_band_bottom_percent": {"H 1s": 13, "O 2p": 8, "B 2p": 1, "the rest": 79}, "shares_of_the_highest_filled_state_percent": {"O 2p": 92, "Cd 4d": 7, "the rest": 1}, "shares_of_the_lowest_empty_state_percent": {"H 1s": 14, "O 2p": 6, "the rest": 81}}, "ground_state": {"method": "r²SCAN", "program": "our DFT code", "energy_above_hull_meV_per_atom": 4, "magnetic_order": "none"}, "notes_on_the_results": {"notes": ["The rest of the states lies in shells that aren't named, such as most elements' outer s, or in no orbital, as between the atoms. At the conduction-band bottom it is so large that the named shells are a poor description. Most metals' empty p shells aren't projected on, so their neighbours' counts and shares take in part of that weight."]}, "run_times": {"this_property": ["Our DFT code, r²SCAN single point with density of states (26 atoms, 96 k-points, 1,053-point k-mesh for the density of states): 45 s on 16 vCPUs (Intel Xeon)."]}}